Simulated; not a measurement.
{"material": "Ru(0001) on TiSi₂(111) (C54 structure)", "family": "metal films on ceramics with which they would react", "design": {"metal": "Ru(0001)", "substrate": "TiSi2(111)"}, "interface": "Ru(0001) on TiSi₂(111) (C54 structure)", "metal_structure": "hcp", "model": "A clean film on a clean face, at 0 K. It is strained to a common cell with at least six of its atoms to a layer, and never to a smaller one or a multiple of that, even where the two lattices match, so it usually meets the face at many different sites. The work of adhesion is the work to part them, or twice the metal's surface energy if that is less. The contact angle follows from it by the Young–Dupré equation.", "method": "r²SCAN+rVV10 with PAW at 450 eV, in the DFT code. The learned potential PET-MAD searched for the face's reconstruction and the film's placing, and DFT relaxed the lowest that it found, with the ceramic's lower half held and the film's outer layers rigid. There is no dipole correction. Each material's crystal and surface energy, and an insulator's band edges, were calculated once beforehand, and aren't among this design's timed runs.", "check_against_measurements": {"summary": "This method failed its check. On 45 pairs that would react, changes in the work of adhesion were 1.3 J/m² from those of liquid drops, mostly read at second hand, where 0.45 was allowed and predicting none gives 0.94. Under half of the large changes had the right sign. The drops' works were divided by 0.78, for temperature. A real drop lies on the products of its reaction, while this film lies on the unreacted crystal. The angle was not scored, and the height and any barrier are unchecked.", "properties": {}}, "work_of_adhesion_J_per_m2": 4.37, "work_to_part_J_per_m2": 4.37, "work_to_part_before_sides_relax_J_per_m2": 5.24, "work_to_part_by_PET_MAD_J_per_m2": 3.68, "given_back_as_sides_relax_J_per_m2": {"film": 0.39, "ceramic": 0.48}, "contact_angle_degrees": 70, "metal_surface_energy_J_per_m2": 3.24, "ceramic_surface_energy_mean_of_both_faces_J_per_m2": 1.87, "first_layer_above_highest_ceramic_atom_angstrom": 1.62, "first_layer_to_nearest_ceramic_atom": {"Ru–Si": {"least_angstrom": 2.24, "mean_angstrom": 2.38, "film_atoms": 7, "film_atoms_near_the_least": 6, "near_means_within_angstrom": 0.35}, "Ru–Ti": {"least_angstrom": 2.81, "mean_angstrom": 3.02, "film_atoms": 7, "film_atoms_near_the_least": 5, "near_means_within_angstrom": 0.35}}, "in_the_top_angstrom_of_a_cell_of_the_bare_face": "2 Si and 1 Ti", "area_angstrom2": 44.9, "film_principal_strains": [0.017, 0.0026], "angle_as_laid_between_film_shortest_in_plane_bond_and_face_shortest_repeat_degrees": 29.6, "k_mesh": [6, 3, 1], "crystals": ["TiSi₂ is indexed in Fddd, with a = 4.771 Å, b = 8.210 Å, c = 8.514 Å, as DFT relaxed it. It started from the Crystallography Open Database's entry 1532210, which PET-MAD relaxed first."], "structure_relaxed_by_PET_MAD": {"cell_angstrom": [[4.748, 0.0, 0.0], [-2.351, 9.46, 0.0], [0.0, 0.0, 29.218]], "elements": ["Si", "Si", "Si", "Si", "Ti", "Ti", "Ti", "Ti", "Si", "Si", "Si", "Si", "Si", "Si", "Si", "Si", "Ti", "Ti", "Ti", "Ti", "Si", "Si", "Si", "Si", "Si", "Si", "Si", "Si", "Ti", "Ti", "Ti", "Ti", "Si", "Si", "Si", "Si", "Ru", "Ru", "Ru", "Ru", "Ru", "Ru", "Ru", "Ru", "Ru", "Ru", "Ru", "Ru", "Ru", "Ru", "Ru", "Ru", "Ru", "Ru", "Ru", "Ru", "Ru", "Ru", "Ru", "Ru", "Ru", "Ru", "Ru", "Ru"], "positions_angstrom": [[1.076, 2.64, 5.5], [2.275, 7.371, 5.5], [2.355, 0.714, 6.138], [-1.194, 5.444, 6.138], [3.512, 2.984, 6.47], [-0.037, 7.714, 6.47], [4.685, 0.208, 7.251], [1.135, 4.938, 7.251], [1.142, 2.415, 7.841], [2.341, 7.145, 7.841], [3.533, 4.353, 8.609], [-0.017, 9.083, 8.609], [3.456, 1.83, 8.888], [-0.093, 6.56, 8.888], [1.099, 3.791, 9.843], [2.298, 8.522, 9.843], [1.129, 1.25, 10.164], [2.328, 5.981, 10.164], [3.473, 3.183, 11.071], [-0.051, 7.894, 11.092], [3.527, 0.658, 11.396], [-0.002, 5.338, 11.362], [1.115, 2.603, 12.366], [2.363, 7.284, 12.362], [1.022, 0.089, 12.617], [2.318, 4.776, 12.685], [3.407, 2.091, 13.442], [-0.114, 6.657, 13.355], [0.028, 4.226, 14.106], [1.048, 8.945, 13.782], [0.924, 1.476, 14.808], [2.478, 6.064, 14.846], [2.472, 3.544, 15.371], [-1.85, 8.516, 15.441], [3.241, 1.153, 15.681], [0.251, 7.107, 15.574], [2.012, 7.327, 17.324], [4.316, 5.921, 17.388], [2.166, 10.068, 17.461], [4.466, 8.818, 17.154], [2.021, 12.753, 17.2], [4.345, 11.513, 17.385], [-0.41, 14.179, 17.367], [2.86, 8.692, 19.476], [5.175, 7.388, 19.424], [2.814, 11.457, 19.479], [0.45, 10.082, 19.466], [2.815, 14.098, 19.456], [0.473, 12.813, 19.428], [2.8, 6.034, 19.455], [2.019, 7.379, 21.59], [4.39, 6.028, 21.59], [2.026, 10.082, 21.59], [4.396, 8.731, 21.59], [2.033, 12.785, 21.59], [4.403, 11.434, 21.59], [-0.338, 14.137, 21.59], [2.814, 8.731, 23.718], [5.184, 7.379, 23.718], [2.82, 11.434, 23.718], [0.443, 10.082, 23.718], [2.827, 14.137, 23.718], [0.45, 12.785, 23.718], [2.807, 6.028, 23.718]]}, "structure_relaxed_by_DFT": {"cell_angstrom": [[4.748, 0.0, 0.0], [-2.351, 9.46, 0.0], [0.0, 0.0, 29.218]], "elements": ["Si", "Si", "Si", "Si", "Ti", "Ti", "Ti", "Ti", "Si", "Si", "Si", "Si", "Si", "Si", "Si", "Si", "Ti", "Ti", "Ti", "Ti", "Si", "Si", "Si", "Si", "Si", "Si", "Si", "Si", "Ti", "Ti", "Ti", "Ti", "Si", "Si", "Si", "Si", "Ru", "Ru", "Ru", "Ru", "Ru", "Ru", "Ru", "Ru", "Ru", "Ru", "Ru", "Ru", "Ru", "Ru", "Ru", "Ru", "Ru", "Ru", "Ru", "Ru", "Ru", "Ru", "Ru", "Ru", "Ru", "Ru", "Ru", "Ru"], "positions_angstrom": [[1.076, 2.64, 5.5], [2.275, 7.371, 5.5], [2.355, 0.714, 6.138], [-1.194, 5.444, 6.138], [3.512, 2.984, 6.47], [-0.037, 7.714, 6.47], [4.685, 0.208, 7.251], [1.135, 4.938, 7.251], [1.142, 2.415, 7.841], [2.341, 7.145, 7.841], [3.533, 4.353, 8.609], [-0.017, 9.083, 8.609], [3.456, 1.83, 8.888], [-0.093, 6.56, 8.888], [1.099, 3.791, 9.843], [2.298, 8.522, 9.843], [1.129, 1.25, 10.164], [2.328, 5.981, 10.164], [3.452, 3.175, 11.059], [-0.063, 7.899, 11.088], [3.503, 0.654, 11.408], [-0.017, 5.338, 11.359], [1.084, 2.61, 12.348], [2.349, 7.294, 12.36], [1.003, 0.093, 12.629], [2.31, 4.779, 12.684], [3.387, 2.087, 13.45], [-0.103, 6.648, 13.35], [-0.016, 4.214, 14.083], [1.02, 8.938, 13.785], [0.954, 1.446, 14.827], [2.474, 6.068, 14.834], [2.417, 3.559, 15.324], [-1.806, 8.495, 15.394], [3.311, 1.197, 15.673], [0.293, 7.095, 15.556], [2.082, 7.329, 17.335], [4.355, 5.924, 17.362], [2.226, 10.058, 17.419], [4.518, 8.805, 17.109], [2.072, 12.739, 17.127], [4.389, 11.513, 17.369], [-0.35, 14.173, 17.351], [2.884, 8.701, 19.46], [5.211, 7.379, 19.411], [2.852, 11.444, 19.452], [0.493, 10.079, 19.441], [2.852, 14.1, 19.436], [0.514, 12.803, 19.425], [2.843, 6.027, 19.45], [2.057, 7.374, 21.528], [4.428, 6.023, 21.528], [2.064, 10.078, 21.528], [4.434, 8.726, 21.528], [2.07, 12.78, 21.528], [4.441, 11.429, 21.528], [-0.3, 14.132, 21.528], [2.852, 8.726, 23.656], [5.222, 7.374, 23.656], [2.858, 11.429, 23.656], [0.481, 10.078, 23.656], [2.865, 14.132, 23.656], [0.488, 12.78, 23.656], [2.845, 6.023, 23.656]]}, "notes_on_the_results": {"warnings": ["The ceramic itself would cleave for less than the work of adhesion, at 3.74 J/m².", "By PET-MAD's energies of known phases, these two would react, by 0.59 eV an atom. This is their contact before any new phase has grown."]}, "run_times": ["search of a film's placings with PET-MAD (64 atoms): 57 s on 16 vCPUs (AMD EPYC).", "r²SCAN+rVV10 relaxation of a slab, 5 runs (28 to 64 atoms): 23 to 306 s each on 16 vCPUs (AMD EPYC, Intel Xeon)."]}